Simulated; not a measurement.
{"material": "amorphous SiO₂/largely crystalline HfO₂ with an oxide layer of 75% Gd and 25% Th", "family": "dipole layers between amorphous silica and largely crystalline hafnia", "design": {"dopant": "Gd", "codopant": "Th", "share": 25}, "added_cations_1e14_per_cm2": {"Gd": 5.44, "Th": 1.81}, "method": "Learned potentials made this structure. NEP89 quenched the two films, and PET-MAD relaxed them, and then, with every mass set to 25 u, melted the middle of the stack at 5000 K, held it at 3200 K for 4.5 ps, cooled it to 1400 K in 9 ps and then to 100 K, and relaxed it. r²SCAN in VASP at 420 eV (PAW, Γ point, dipole correction) then relaxed it for up to 12 steps, towards 0.12 eV/Å. Atoms tagged 0 stayed where the potentials put them, and those tagged 2 moved as one body. A threshold shift is the vacuum step of a blank, which is the same stack with a layer of HfO₂, less this stack's. The learned potential is poor for open 4f shells, so it melted Y in place of Gd, and only the DFT relaxation tells the two apart. There Gd is trivalent, with its 4f electrons held in the core, so their levels are left out of the gap. Our DFT code has no PAW file of Eu, Gd or Yb with 4f in the core, so VASP calculated these cells. The undoped ones are our DFT code's.", "check_against_measurements": "This method missed its check: for six elements, differences between mean shifts were 0.32 V off, where 0.25 was allowed and predicting no change gives 0.44. That supports a large change's direction, and not its size. The other quantities are unchecked. Measured with Gd alone, in other stacks: about −0.35 V from a cap of unknown dose, though +0.11 V without the gate's silicon overlayer (Caraveo-Frescas et al., Applied Physics Letters, 2012). No measured shift was compared for Th.", "limits": "There is no silicon channel, gate metal or fixed charge, and the layer was put at the interface by hand. The potentials have no explicit long-range electrostatics. PET-MAD's energies favour large dipoles more than r²SCAN's do, so it probably exaggerates differences between layers. The slab's free faces can set its gap. The melt's height is fixed by an assumed volume for each oxide, which the added thickness mostly repeats.", "note": "This is one small glass. Its step scatters from glass to glass by 0.6 to 1.2 V, depending on the layer, so only the mean of many is a prediction. A state's shares are of its weight inside VASP's PAW spheres, and another division would give other shares.", "zero_of_the_shifts": "The blank only adds HfO₂ to HfO₂, which should shift nothing, yet its vacuum step lies 0.26 ± 0.05 V from that of the stack with no layer, for an unknown cause. So the zero of these shifts is unsure by about that much, and those from the blank were mostly more negative than the measured ones.", "threshold_shift_of_all_cells_V": {"mean": -0.355, "standard_error": 0.073, "cells": 128, "mean_from_the_stack_with_no_layer": -0.09}, "r2SCAN": {"vacuum_step_hafnia_less_silica_eV": 0.255, "slab_gap_eV": 4.381, "highest_filled_state_shares": {"O": 0.91, "Si": 0.0, "Hf": 0.08, "Gd": 0.01, "Th": 0.0}, "lowest_empty_state_shares": {"O": 0.46, "Si": 0.21, "Hf": 0.08, "Gd": 0.22, "Th": 0.02}, "threshold_shift_V": -2.032, "largest_force_left_eV_per_angstrom": 0.421, "dopants": {"Gd": {"effective_coordination_number": 5.48, "oxygen_bond_angstrom": 2.308, "share_of_its_oxygens_on_Si": 0.34, "share_of_its_oxygens_on_Hf": 0.79}, "Th": {"effective_coordination_number": 6.28, "oxygen_bond_angstrom": 2.351, "share_of_its_oxygens_on_Si": 0.58, "share_of_its_oxygens_on_Hf": 0.33}}, "Si_O_Si_bridges": 41, "oxygens_on_one_Si": 14, "O_O_bonds": 0}, "structure_from_the_learned_potentials": {"cell_angstrom": [10.5, 10.5, 30.0], "elements": "O O Si O Si Si Si O O O O Si O O O O O O O Si O Si O Si O Si Si O O Si O Si O O O O O Si O O Si O Si Si O O Si O O O O Si Si O O O Si O Si O O O O O O O O Si O Si Si O O O O O Hf O O Hf Hf Hf O O Hf O O O O O Hf O O Hf Hf Hf Hf O O O O O Hf O Hf O O O Hf O O O O O O O Hf Hf Hf Hf Hf O Hf Hf O O O O O O Hf O O Hf O O O Hf O O Hf O O O Gd Gd Gd Th Gd Th O O O O O O O O Gd Gd O O O O O", "tags": "101011100100100101101010100100100100001110111010000001001110011101100010112121111111211222211212121111211221211222221111112121111111211112211111111111111111111111111", "positions_angstrom": [[3.438, 1.316, 10.14], [4.858, 1.587, 7.754], [4.952, 6.755, 9.648], [4.294, 5.002, 6.832], [0.121, 2.85, 11.865], [6.462, 3.2, 12.224], [2.848, 0.03, 10.994], [9.667, 4.363, 6.237], [8.791, 8.791, 8.38], [1.716, 2.819, 11.704], [9.619, 6.216, 7.9], [8.195, 3.984, 6.858], [3.87, 5.916, 10.508], [8.882, 0.385, 5.285], [7.023, 5.058, 6.501], [9.951, 3.131, 10.397], [2.601, 3.229, 6.021], [4.89, 3.232, 11.869], [9.577, 9.417, 12.148], [2.325, 1.642, 6.122], [10.009, 3.767, 13.031], [7.65, 1.052, 6.131], [2.976, 5.016, 13.192], [9.894, 7.629, 8.636], [6.654, 9.709, 12.081], [5.708, 5.776, 7.089], [1.197, 8.036, 6.361], [1.119, 5.547, 11.104], [0.794, 8.129, 7.958], [0.125, 5.529, 6.806], [5.863, 7.725, 10.513], [8.999, 10.402, 8.386], [2.305, 1.253, 7.725], [6.975, 7.138, 12.767], [0.942, 1.291, 5.379], [7.701, 0.554, 7.683], [5.988, 5.991, 8.677], [3.509, 1.893, 8.631], [1.228, 10.345, 10.718], [4.694, 8.204, 12.916], [6.913, 5.963, 13.846], [0.524, 9.231, 5.508], [6.035, 8.263, 12.026], [3.256, 8.879, 13.228], [8.389, 5.813, 14.602], [8.339, 3.732, 8.454], [9.434, 7.096, 14.372], [3.242, 3.494, 8.641], [4.696, 9.592, 7.197], [5.389, 7.23, 6.428], [7.774, 2.646, 6.078], [4.857, 0.524, 6.496], [4.173, 8.086, 7.105], [8.856, 5.414, 10.68], [3.883, 7.493, 8.599], [3.593, 0.827, 5.512], [8.58, 3.911, 10.062], [3.247, 8.777, 14.884], [10.146, 6.161, 11.336], [1.544, 5.079, 7.466], [6.196, 0.616, 5.598], [10.084, 1.332, 12.224], [7.276, 3.346, 10.816], [10.277, 7.476, 10.223], [0.556, 6.672, 5.74], [9.278, 0.346, 9.897], [6.456, 3.154, 15.673], [10.387, 0.167, 5.865], [2.803, 8.039, 6.244], [2.924, 4.26, 7.236], [10.191, 0.037, 11.221], [10.269, 0.291, 7.476], [2.569, 2.604, 21.957], [8.534, 1.046, 21.935], [6.118, 4.612, 22.891], [4.287, 1.168, 19.831], [1.844, 6.359, 23.868], [9.269, 9.299, 18.137], [1.329, 6.095, 18.109], [3.829, 4.593, 21.791], [5.317, 6.489, 19.258], [5.624, 1.369, 16.253], [4.384, 4.644, 19.733], [8.628, 8.343, 21.83], [9.529, 1.11, 23.646], [1.258, 0.887, 16.389], [2.561, 6.64, 22.013], [6.117, 1.112, 22.898], [8.315, 2.86, 23.992], [3.173, 8.11, 23.829], [7.006, 6.365, 22.273], [7.17, 3.068, 20.193], [2.121, 7.877, 12.692], [1.844, 9.856, 23.871], [4.076, 8.132, 22.052], [7.007, 2.861, 22.273], [10.397, 7.652, 17.668], [8.313, 6.354, 23.988], [7.199, 6.413, 20.238], [9.045, 1.158, 15.308], [6.13, 8.271, 18.465], [8.588, 8.409, 14.688], [9.531, 4.61, 23.633], [6.354, 1.202, 18.163], [8.148, 4.785, 19.554], [3.169, 1.108, 23.819], [0.092, 2.852, 22.929], [1.503, 8.738, 17.284], [7.007, 9.862, 22.276], [8.487, 4.674, 21.826], [10.389, 0.736, 19.702], [8.312, 9.856, 23.998], [0.091, 6.358, 22.932], [0.091, 9.856, 22.941], [6.116, 8.112, 22.9], [0.804, 4.605, 24.705], [5.269, 4.73, 16.496], [4.1, 1.04, 22.011], [5.617, 10.109, 19.18], [1.838, 6.61, 20.007], [3.147, 4.19, 11.554], [7.425, 9.979, 20.198], [9.529, 8.11, 23.641], [9.436, 9.558, 20.165], [3.171, 4.612, 23.817], [6.456, 4.757, 18.263], [9.143, 3.112, 17.147], [2.758, 9.858, 22.033], [3.774, 1.19, 15.556], [4.396, 9.893, 17.424], [2.679, 10.008, 16.373], [3.581, 7.614, 19.857], [0.804, 1.11, 24.715], [0.105, 4.433, 17.682], [0.238, 7.887, 19.816], [4.502, 2.968, 17.432], [1.991, 4.717, 20.68], [1.843, 2.857, 23.866], [0.802, 8.105, 24.713], [4.989, 2.89, 21.505], [5.324, 2.883, 19.319], [5.014, 6.354, 21.497], [9.984, 4.066, 19.651], [1.373, 2.936, 18.237], [5.597, 8.264, 16.312], [2.15, 7.529, 10.529], [1.988, 5.918, 14.77], [8.107, 10.377, 13.624], [0.923, 2.698, 20.402], [8.753, 3.296, 14.865], [9.161, 5.938, 17.996], [3.097, 10.422, 12.633], [5.137, 9.763, 21.24], [9.99, 6.733, 12.859], [7.196, 2.066, 13.136], [6.393, 10.21, 15.426], [3.472, 9.19, 10.428], [4.656, 6.492, 17.348], [9.901, 0.99, 17.441], [2.49, 2.806, 16.344], [3.444, 4.699, 15.774], [0.088, 7.008, 15.516], [0.728, 4.21, 15.718], [5.922, 6.227, 15.092], [6.766, 4.529, 13.162]]}, "structure_after_r2SCAN": {"cell_angstrom": [10.5, 10.5, 30.0], "elements": "O O Si O Si Si Si O O O O Si O O O O O O O Si O Si O Si O Si Si O O Si O Si O O O O O Si O O Si O Si Si O O Si O O O O Si Si O O O Si O Si O O O O O O O O Si O Si Si O O O O O Hf O O Hf Hf Hf O O Hf O O O O O Hf O O Hf Hf Hf Hf O O O O O Hf O Hf O O O Hf O O O O O O O Hf Hf Hf Hf Hf O Hf Hf O O O O O O Hf O O Hf O O O Hf O O Hf O O O Gd Gd Gd Th Gd Th O O O O O O O O Gd Gd O O O O O", "tags": "101011100100100101101010100100100100001110111010000001001110011101100010112121111111211222211212121111211221211222221111112121111111211112211111111111111111111111111", "positions_angstrom": [[3.471, 1.375, 10.134], [4.858, 1.587, 7.754], [4.999, 6.823, 9.659], [4.294, 5.002, 6.832], [0.135, 2.914, 11.744], [6.407, 3.46, 12.134], [2.889, 0.112, 10.967], [9.667, 4.363, 6.237], [8.791, 8.791, 8.38], [1.724, 2.888, 11.519], [9.619, 6.216, 7.9], [8.195, 3.984, 6.858], [3.946, 6.063, 10.625], [8.882, 0.385, 5.285], [7.023, 5.058, 6.501], [9.924, 3.14, 10.292], [2.601, 3.229, 6.021], [4.827, 3.458, 11.844], [9.698, 9.488, 12.273], [2.325, 1.642, 6.122], [10.01, 3.912, 12.824], [7.65, 1.052, 6.131], [2.7, 4.779, 13.403], [9.894, 7.629, 8.636], [6.898, 9.988, 11.815], [5.708, 5.776, 7.089], [1.197, 8.036, 6.361], [1.209, 5.669, 11.128], [0.794, 8.129, 7.958], [0.125, 5.529, 6.806], [5.911, 7.945, 10.326], [8.999, 10.402, 8.386], [2.305, 1.253, 7.725], [7.132, 7.36, 12.448], [0.942, 1.291, 5.379], [7.701, 0.554, 7.683], [5.988, 5.991, 8.677], [3.509, 1.893, 8.631], [1.284, 10.287, 10.682], [4.962, 8.591, 12.791], [6.897, 6.285, 13.616], [0.524, 9.231, 5.508], [6.233, 8.566, 11.788], [3.475, 9.09, 13.169], [8.338, 6.154, 14.448], [8.339, 3.732, 8.454], [9.321, 7.491, 14.222], [3.242, 3.494, 8.641], [4.696, 9.592, 7.197], [5.389, 7.23, 6.428], [7.774, 2.646, 6.078], [4.857, 0.524, 6.496], [4.173, 8.086, 7.105], [8.926, 5.465, 10.651], [3.883, 7.493, 8.599], [3.593, 0.827, 5.512], [8.575, 3.977, 10.036], [3.495, 9.11, 14.801], [10.19, 6.217, 11.35], [1.544, 5.079, 7.466], [6.196, 0.616, 5.598], [10.157, 1.396, 12.141], [7.2, 3.502, 10.712], [10.291, 7.514, 10.212], [0.556, 6.672, 5.74], [9.329, 0.296, 9.901], [6.422, 3.699, 15.439], [10.387, 0.167, 5.865], [2.803, 8.039, 6.244], [2.924, 4.26, 7.236], [10.252, 0.031, 11.228], [10.269, 0.291, 7.476], [2.679, 3.276, 21.693], [8.589, 1.72, 21.654], [6.187, 5.265, 22.588], [4.346, 1.806, 19.577], [1.912, 7.011, 23.564], [9.33, 9.868, 17.903], [1.352, 6.681, 17.836], [3.931, 5.228, 21.505], [5.392, 7.134, 19.005], [5.601, 1.921, 16.037], [4.474, 5.28, 19.456], [8.683, 8.963, 21.534], [9.597, 1.762, 23.342], [1.362, 1.391, 16.018], [2.631, 7.286, 21.718], [6.185, 1.764, 22.595], [8.383, 3.512, 23.689], [3.242, 8.763, 23.526], [7.075, 7.017, 21.969], [7.238, 3.674, 19.926], [2.412, 7.956, 12.688], [1.912, 10.508, 23.568], [4.14, 8.779, 21.765], [7.075, 3.514, 21.97], [10.442, 8.231, 17.446], [8.381, 7.007, 23.685], [7.264, 7.004, 19.941], [9.095, 1.622, 15.121], [6.186, 8.916, 18.226], [8.244, 8.661, 14.558], [9.599, 5.263, 23.33], [6.407, 1.834, 17.925], [8.209, 5.368, 19.272], [3.238, 1.761, 23.516], [0.16, 3.505, 22.626], [1.519, 9.332, 16.978], [7.075, 10.515, 21.973], [8.551, 5.326, 21.536], [10.527, 1.249, 19.494], [8.38, 10.509, 23.695], [0.16, 7.01, 22.629], [0.159, 10.508, 22.638], [6.184, 8.764, 22.596], [0.872, 5.258, 24.402], [5.242, 5.283, 16.308], [4.186, 1.694, 21.732], [5.68, 10.742, 18.928], [1.926, 7.215, 19.724], [3.032, 4.359, 11.63], [7.494, 10.618, 19.931], [9.597, 8.763, 23.338], [9.502, 10.124, 19.894], [3.24, 5.264, 23.514], [6.521, 5.263, 17.984], [9.162, 3.658, 16.971], [2.829, 10.51, 21.749], [3.831, 1.69, 15.187], [4.466, 10.592, 17.186], [2.79, 10.54, 16.103], [3.655, 8.232, 19.562], [0.872, 1.763, 24.411], [0.165, 4.995, 17.448], [0.314, 8.475, 19.563], [4.481, 3.492, 17.142], [2.089, 5.341, 20.369], [1.911, 3.51, 23.562], [0.871, 8.757, 24.41], [5.072, 3.53, 21.207], [5.394, 3.504, 19.033], [5.089, 7.014, 21.221], [10.049, 4.647, 19.4], [1.363, 3.44, 17.857], [5.745, 8.791, 16.02], [2.172, 7.7, 10.444], [1.903, 6.453, 14.55], [8.135, 10.768, 13.553], [1.03, 3.264, 20.122], [8.72, 3.765, 14.746], [9.207, 6.514, 17.75], [3.116, 10.59, 12.589], [5.202, 10.41, 20.967], [10.065, 6.902, 12.827], [7.155, 2.365, 13.06], [6.439, 10.789, 15.189], [3.587, 9.297, 10.422], [4.838, 7.086, 17.124], [10.091, 1.561, 17.231], [2.488, 3.371, 15.807], [3.348, 5.457, 15.801], [-0.002, 7.622, 15.322], [0.574, 4.797, 15.452], [5.84, 6.62, 14.766], [6.78, 4.847, 12.931]]}, "run_times": ["melt and quench of 2 cells with the learned potential PET-MAD, 64 runs (165 atoms): 2,091 to 6,829 s each on 4 vCPUs (AMD EPYC, Intel Xeon).", "r²SCAN relaxation in VASP, 128 runs (165 atoms): 1,042 to 4,880 s each on 16 vCPUs (AMD EPYC, Intel Xeon).", "HSE06 single point in VASP, 4 runs (165 atoms): 1,781 to 2,546 s each on 16 vCPUs (AMD EPYC)."]}